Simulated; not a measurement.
{"formula": "IrPdSn2", "space_group": "Pmc2_1", "property": "relaxed structure and formation energy", "method": {"name": "r²SCAN", "program": "our DFT code", "known_error": "On alloys and other crystals with few anions or none in our tests, it missed measured formation enthalpies by 0.05 eV per atom and volumes by 1.5% on average. Its competing phases and elements may have used any of our builds. Put on one zero, their energies agreed within 0.13 meV per atom in nine of ten, but about one magnetic run in fifty ended in another state."}, "notes": ["A learned potential took the relaxation's first steps, and DFT finished it. No distortion of lower symmetry was looked for, except any that an order of spins or orbitals brings, so the crystal may be unstable against one.", "The values with spin–orbit coupling rest on a further run, with no atom moved. All the others leave it out. In our tests on six compounds, our DFT code and VASP differed by 0.01 eV per atom on average in the coupling's effect on the formation energy.", "The hull is built from a list of measured and predicted phases of these elements, in the same method. Most of those were relaxed by a learned potential and then loosely by DFT, which in a few left the potential's cell as it was.", "In our tests the cohesive energies of 22 transition metals missed by 0.4 eV per atom on average, and a compound carries its elements' errors in proportion.", "The states at the Fermi level are averaged over about 0.1 eV.", "A label such as Sn1 counts that element's sites, in the structure's order.", "The formation energy is relative to fcc Ir, fcc Pd (ferromagnetic in r²SCAN, unlike the real metal; the moments lower that metal by about 10 meV per Pd atom) and grey Sn.", "Our list of phases has no other structure of this formula, so none was compared.", "r²SCAN puts grey tin, the reference for Sn, about 0.1 eV per atom too far below white tin, the metal (against the real difference in Mehl et al., arXiv:2010.07168). So a metal's formation energy can be about 0.1 eV too high for each Sn atom, as our fit to measured intermetallics also finds, with a wide scatter. That changes its energy above the hull only where elemental Sn is a competing phase."], "values": {"formation_energy_eV_per_atom": -0.39, "energy_above_hull_meV_per_atom": 0, "cohesive_energy_eV_per_atom": 4.83, "band_gap_eV": 0.0, "states_at_fermi_level_per_eV_per_atom": 0.26, "unenhanced_sommerfeld_coefficient_mJ_per_K2_per_mol_of_atoms": 0.61, "density_g_per_cm3": 11.48, "volume_Å3_per_atom": 19.38, "magnetic_order": "none", "formation_energy_with_spin_orbit_eV_per_atom": -0.373, "band_gap_with_spin_orbit_eV": 0.0, "states_at_fermi_level_with_spin_orbit_per_eV_per_atom": 0.26, "dimensions_of_bonding": 3, "is_polar": true, "nearest_neighbours_Å": {"Ir–Sn": 2.66, "Pd–Sn": 2.67}, "neighbours": {"Ir": "6 Sn at 2.66 to 2.72 Å and 2 Ir at 2.92 Å", "Pd": "6 Sn at 2.67 to 2.84 Å and 2 Pd at 2.94 Å", "Sn1": "2 Ir at 2.66 and 2.70 Å, 4 Pd (2 at 2.73 and 2 at 2.74 Å) and 2 Sn at 3.34 Å", "Sn2": "2 Pd at 2.67 and 2.84 Å, 4 Ir (2 at 2.67 and 2 at 2.72 Å) and 2 Sn at 3.34 Å"}, "shortest_distances_of_other_pairs_Å": {"Ir–Pd": 3.5}, "lowest_mixture_of_other_formulas": [{"formula": "Ir3PdSn4", "space_group": "Pm", "share_of_atoms": 0.5, "formation_energy_eV_per_atom": -0.324, "structure_is_by_analogy": true}, {"formula": "IrPd3Sn4", "space_group": "Pm", "share_of_atoms": 0.5, "formation_energy_eV_per_atom": -0.444, "structure_is_by_analogy": true}], "energy_above_that_mixture_meV_per_atom": -5}, "structure": {"cell": {"a": 4.005, "b": 6.708, "c": 5.771}, "sites": [["Ir", "2a", 0, 0.0314, 0], ["Pd", "2b", 0.5, 0.4595, 0.0122], ["Sn", "2a", 0, 0.3327, 0.3002], ["Sn", "2b", 0.5, 0.1554, 0.7147]], "relaxed_in": "r²SCAN", "before_relaxation": {"source": "a guess, made by putting other elements into another crystal's structure, and relaxing or resizing it with learned potentials", "space_group": "Pmc2_1", "cell": {"a": 4.044, "b": 6.604, "c": 5.788}, "sites": [["Ir", "2a", 0, 0.033, 0], ["Pd", "2b", 0.5, 0.455, 0.0162], ["Sn", "2a", 0, 0.3379, 0.3041], ["Sn", "2b", 0.5, 0.1524, 0.7159]]}}, "notes_on_the_results": {"notes": ["The relaxed crystal is itself among the listed phases, one built by analogy with a form of IrPdGe₂.", "No lower state came from starting with parallel spins."]}, "run_times": {"relaxation_and_ground_state": ["The learned potential PET-MAD, first guess at the structure, which DFT may not use (8 atoms): 12 s on 4 vCPUs (AMD EPYC).", "Our DFT code, r²SCAN single point, 5 runs (8 atoms): from 13 s (60 k-points, spin-polarised) to 25 s (540 k-points) on 4 vCPUs (AMD EPYC), summing to 88 s.", "Our DFT code, r²SCAN relaxation, 2 runs (8 atoms): 16 s (240 k-points, 7 steps) and 19 s (540 k-points, 6 steps) on 16 vCPUs (AMD EPYC).", "Our DFT code, r²SCAN single point with band energies (8 atoms, 280 k-points, bands at 256 k-points): 13 s on 16 vCPUs (AMD EPYC).", "Our DFT code, r²SCAN single point with density of states (8 atoms, 128 k-points, 1,024-point k-mesh for the density of states): 29 s on 4 vCPUs (AMD EPYC).", "Our DFT code, r²SCAN+SOC single point with density of states (8 atoms, 128 k-points, 1,024-point k-mesh for the density of states): 38 s on 16 vCPUs (AMD EPYC).", "Together these used 32 vCPU-minutes."]}}